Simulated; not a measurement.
{"formula": "MnScInBr6", "space_group": "P312", "property": "band gap", "method": {"name": "HSE06, without phonons or spin–orbit coupling", "program": "dft", "known_error": "We have no test on such magnets, and in our tests on 44 magnetic insulators of 3d metals HSE06 missed the measured gap by 0.7 eV on average."}, "notes": ["Whether the gap is direct is judged in the zone of the magnetic cell, which is twice as large as the crystal's primitive cell and folds its bands.", "Excitations within a partly filled d shell can absorb light far below this gap.", "HSE06 with spin–orbit coupling isn't set up here for magnets.", "Spin–orbit coupling, which is left out, may change this gap.", "The remaining notes are on the crystal's structure and ground state.", "r²SCAN+U+rVV10 can choose the wrong magnetic order, or give one to a crystal that really has none."], "values": {"band_gap_eV": 2.98, "gap_type": "indirect", "least_direct_gap_eV": 3.04, "band_gap_with_spin_orbit_eV": null, "sizes_of_the_largest_moments_within_atomic_spheres_μB": {"Mn": 4.55}}, "structure": {"cell": {"a": 6.907, "c": 6.94}, "sites": [["Mn", "1a", 0, 0, 0], ["Sc", "1c", "1/3", "2/3", 0], ["In", "1f", "2/3", "1/3", 0.5], ["Br", "6l", 0.0411, 0.3371, 0.2225]], "relaxed_in": "r²SCAN+U+rVV10 (U = 1.7 eV on Mn)", "starting_structure": "a calculated one from the Alexandria database"}, "ground_state": {"method": "r²SCAN+U+rVV10", "program": "dft", "energy_above_hull_meV_per_atom": 32, "band_gap_eV": 2.21, "magnetic_order": "antiferromagnetic"}, "run_times": {"this_property": ["HSE06 single point with band energies (18 atoms, 18 k-points, bands at 3 k-points, spin-polarised): 3.8 min on 16 vCPUs (Intel Xeon)."]}}